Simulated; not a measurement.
{"formula": "Ag2TcI6", "space_group": "R-3", "property": "relaxed structure and formation energy", "method": {"name": "r²SCAN+rVV10", "program": "our DFT code", "known_error": "On layered crystals in our tests, it missed measured formation enthalpies by 0.08 eV per atom and volumes by 1.9% on average. Its competing phases and elements may have used any of our builds. Put on one zero, their energies agreed within 0.13 meV per atom in nine of ten, but about one magnetic run in fifty ended in another state."}, "notes": ["The values with spin–orbit coupling rest on a further run, with no atom moved and the spins started along c. All the others leave it out. In our tests on six compounds, our DFT code and VASP differed by 0.01 eV per atom on average in the coupling's effect on the formation energy.", "The hull is built from a list of measured and predicted phases of these elements, in the same method. Most of those were relaxed by a learned potential and then loosely by DFT, which in a few left the potential's cell as it was.", "In our tests the cohesive energies of 22 transition metals missed by 0.4 eV per atom on average, and a compound carries its elements' errors in proportion.", "The density takes Tc's mass number as 98.", "The formation energy is relative to fcc Ag, hcp Tc and solid I₂.", "Our list of phases has no other structure of this formula, so none was compared.", "Technetium has no stable isotope, so this crystal is radioactive.", "Its gap is called direct or indirect in the zone of the magnetic cell, which is twice as large as the crystal's primitive cell and folds its bands.", "Without a U, the gap in r²SCAN+rVV10 of a compound with moments on an open d shell can be several times too narrow.", "r²SCAN+rVV10 can choose the wrong magnetic order, or give one to a crystal that really has none."], "caution": "Some of these results are doubtful; see the notes after them.", "values": {"formation_energy_eV_per_atom": -0.242, "energy_above_hull_meV_per_atom": 0, "cohesive_energy_eV_per_atom": 2.65, "band_gap_eV": 0.61, "gap_is_direct": false, "least_direct_gap_eV": 0.68, "density_g_per_cm3": 6.01, "volume_Å3_per_atom": 33.03, "magnetic_order": "antiferromagnetic", "kind_of_order_is_decided_in_this_method": true, "net_moment_μB_per_formula_unit": 0.0, "formation_energy_with_spin_orbit_eV_per_atom": -0.23, "band_gap_with_spin_orbit_eV": 0.58, "dimensions_of_bonding": 2, "is_polar": false, "nearest_neighbours_Å": {"Tc–I": 2.74, "Ag–I": 2.95}, "neighbours": {"Ag": "6 I (3 at 2.95 and 3 at 3.09 Å) [AgI₆ octahedron, angles 81 to 101°]", "Tc": "6 I at 2.74 Å [TcI₆ octahedron]", "I": "1 Tc at 2.74 Å and 2 Ag at 2.95 and 3.09 Å"}, "lowest_mixture_of_other_formulas": [{"formula": "TcI4", "space_group": "Pbca", "share_of_atoms": 0.556, "formation_energy_eV_per_atom": -0.215, "structure_is_by_analogy": true}, {"formula": "AgI", "space_group": "P6_3mc", "share_of_atoms": 0.444, "formation_energy_eV_per_atom": -0.269, "structure_is_from": "the Materials Project"}], "energy_above_that_mixture_meV_per_atom": -3}, "structure": {"cell": {"a": 7.279, "c": 19.433}, "sites": [["Ag", "6c", 0, 0, 0.3192], ["Tc", "3a", 0, 0, 0], ["I", "18f", 0.0172, 0.3136, 0.0829]], "relaxed_in": "r²SCAN+rVV10", "before_relaxation": {"source": "a calculated one, made by putting other elements into a structure from the Materials Project or the Crystallography Open Database and relaxing it with the learned potential PET-OMat", "space_group": "R-3", "cell": {"a": 7.45, "c": 20.647}, "sites": [["Ag", "6c", 0, 0, 0.2966], ["Tc", "3a", 0, 0, 0], ["I", "18f", 0.0194, 0.3093, 0.0773]]}}, "notes_on_the_results": {"notes": ["DFT reaches this structure both by itself and after a learned potential has taken the relaxation's first steps. No distortion of lower symmetry was looked for, except any that an order of spins or orbitals brings, so the crystal may be unstable against one.", "The crystal's relaxation moved far from the starting structure.", "Through its 6 I, Ag shares edges with 3 Ag and 3 Tc. Through its 6 I, Tc shares edges with 6 Ag.", "The strongest bonds, judged by their lengths, form layers, and the shortest contact between those is I–I at 4.07 Å.", "A non-collinear magnetic order, of which none was calculated, is likely to be lower."]}, "run_times": {"relaxation_and_ground_state": ["Our DFT code, r²SCAN+rVV10 single point, 5 runs (9 atoms): from 10 s (50 k-points, light settings) to 41 s (50 k-points, spin-polarised) on 4 vCPUs (Intel Xeon), summing to 2.3 min.", "Our DFT code, r²SCAN+rVV10 single point, 5 runs (spin-polarised): from 8 s (9 atoms, 128 k-points) to 28 s (18 atoms, 32 k-points, light settings) on 16 vCPUs (Intel Xeon), summing to 89 s.", "Our DFT code, r²SCAN+rVV10 relaxation, 5 runs (spin-polarised): from 13 s (9 atoms, 3×3×3 k-mesh, 6 steps) to 31 s (18 atoms, 64 k-points, 2 steps) on 16 vCPUs, summing to 1.8 min.", "Our DFT code, r²SCAN+rVV10 single point with band energies, 4 runs (18 atoms, spin-polarised): from 40 s (64 k-points, bands at 15 k-points) to 70 s (64 k-points, bands at 101 k-points) on 16 vCPUs, summing to 3.5 min.", "Our DFT code, r²SCAN+rVV10+SOC single point with band energies (18 atoms, 24 k-points, bands at 12 k-points): 51 s on 16 vCPUs (AMD EPYC).", "Together these used 2.2 vCPU-hours."]}}